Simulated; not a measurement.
{"formula": "Ca2Co2O5", "space_group": "Pbcm", "property": "plasma frequency and Fermi velocity", "method": {"name": "r²SCAN+U (U = 2.3 eV on Co)", "program": "The DFT code and BoltzTraP2 26.3.1", "known_error": "In our tests on 28 metals, its plasma frequencies missed the measured ones by 13% in the median and were mostly too high, most of all in the magnets Fe and FeSn, at 1.7 and 2.6 times the measured."}, "notes": ["BoltzTraP2 interpolated the bands from 2106 irreducible k-points. The sums over the Fermi surface are at 300 K, without spin–orbit coupling. The plasma frequency is Drude's, unscreened. All electrons are taken to have one mean free path λ, which isn't calculated. Correlations that make electrons heavier are left out.", "These figures depend on the U, and this method can leave a real Mott insulator metallic.", "These are the figures of the magnetic order that is given, and can change much with that order.", "The remaining notes are on the crystal's structure and ground state.", "r²SCAN+U can choose the wrong magnetic order, or give one to a crystal that really has none."], "caution": "The crystal's structure or ground state is in some doubt; see the notes after the results.", "values": {"plasma_frequency_eV": 1.4, "rms_fermi_velocity_1e5_m_per_s": 3.24, "resistivity_times_mean_free_path_1e-16_ohm_m2": 90.7, "lowest_plasma_frequency_eV": 1.2, "highest_plasma_frequency_eV": 1.54, "resistivity_times_mean_free_path_along_best_axis_1e-16_ohm_m2": 86.4, "resistivity_times_mean_free_path_along_worst_axis_1e-16_ohm_m2": 93.2, "spin_polarisation_of_current_percent": -100}, "structure": {"cell": {"a": 5.236, "b": 10.939, "c": 14.938}, "sites": [["Ca", "8e", 0.0074, 0.2394, 0.108], ["Ca", "8e", 0.4901, 0.0103, 0.1081], ["Co", "4a", 0, 0, 0], ["Co", "4c", 0.5002, 0.25, 0], ["Co", "4d", 0.0447, 0.4704, 0.25], ["Co", "4d", 0.454, 0.7798, 0.25], ["O", "4d", 0.0848, 0.8053, 0.25], ["O", "4d", 0.4135, 0.4445, 0.25], ["O", "8e", 0.0203, 0.0303, 0.1398], ["O", "8e", 0.2475, 0.626, 0.5109], ["O", "8e", 0.2523, 0.1239, 0.5155], ["O", "8e", 0.4873, 0.2195, 0.1396]], "relaxed_in": "r²SCAN+U (U = 2.3 eV on Co)", "starting_structure": "a measured one from the Crystallography Open Database"}, "ground_state": {"method": "r²SCAN+U", "program": "dft", "energy_above_hull_meV_per_atom": 70, "magnetic_order": "ferrimagnetic"}, "notes_on_the_results": {"notes": ["The plasma frequency is 1.54 eV along b, 1.43 along a and 1.20 along c, with a root mean square of 1.40.", "The resistivity times λ is 86.4 × 10⁻¹⁶ Ω m² along b, 92.7 along c and 93.2 along a, with a harmonic mean of 90.7.", "The mean plasma frequency is 0.04 eV for the majority spin and 1.40 eV for the minority spin, which add in squares. In these sums the two spins have 0.00 and 0.08 states per eV and atom. With one relaxation time, the current's spin polarisation is 100%, in favour of the minority spin.", "The remaining notes are on the crystal's structure and ground state.", "The crystal comes out as a metal with its U, which suits insulators: a U favours moments, and an order of charges or orbitals that would open a gap can be missed."]}, "run_times": {"this_property": ["r²SCAN+U single point with band energies, 41 runs (72 atoms, 120 k-points, spin-polarised): from 2.8 min (bands at 60 k-points) to 14 min (bands at 135 k-points) on 16 vCPUs, summing to 4.8 h.", "BoltzTraP2, band interpolation and Boltzmann transport, 6 runs (72 atoms, 24 bands): from 5 s (28 irreducible k-points) to 29 s (2,106 irreducible k-points) on 4 vCPUs (AMD EPYC), summing to 60 s.", "Together these used 76 vCPU-hours."]}}